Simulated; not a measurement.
{"formula": "K2Mn3V2O8(OH)2", "space_group": "C2/m", "property": "orbital make-up of the electronic states", "method": {"name": "r²SCAN+U (U = 1.7 eV on Mn and 1 eV on V), with Löwdin's projections of the states", "program": "our DFT code", "known_error": "In our tests on eleven compounds of Cr to Ni, VASP's U, which acts on other orbitals than our DFT code's, gave the d states 1 to 9 points more of the valence edge, in one made the lowest empty state another band's, and moved the d states' centre up by up to 0.4 eV and the anion's p down by up to 0.6 in the five where those were compared, while another choice of orbitals often changes a share by 10 to 60% of itself."}, "notes": ["Our DFT code projects the states on free atoms' orbitals, made orthogonal by Löwdin's method, and our own script averages over energy, so counts and shares are approximate.", "A shell's centre is the mean energy of the middle 80% of its filled states, over all its element's atoms, and its marks are the means around their 10% and 90% points. Its count includes its share of the bonds, so a formally empty shell has one too.", "What a shell has below the lowest energy that is counted, as in the 2s bands of N, O and F, is left out, so its count can be short.", "Energies are from the valence-band top, and states are counted down to −12 eV, or −17 for K 3p. A shell may have gaps between its marks, so its centre is a mean and needn't be a level. Weight in a distant band can pull a mark far out, and the centre too.", "The U lowers the filled states of the shell that it acts on and raises the empty ones, so these figures depend on its size.", "The shares of the highest filled and the lowest empty state are means over any states that are degenerate with them. Those within 0.3 eV can differ, since a flatter band nearby can outweigh that state.", "The rest of the states lies in shells that aren't named, such as most elements' outer s, or in no orbital, as between the atoms. Most metals' empty p shells aren't projected on, so their neighbours' counts and shares take in part of that weight.", "The remaining notes are on the crystal's structure and ground state.", "In our tests on oxides of divalent Mn or Ni, the gap in r²SCAN with a U was mostly too narrow, by up to 1.8 eV.", "r²SCAN+U can choose the wrong magnetic order, or give one to a crystal that really has none."], "structure": {"cell": {"a": 15.178, "b": 6.135, "c": 5.374, "beta": 105.13}, "sites": [["K", "4i", 0.2362, 0, 0.2937], ["Mn", "2a", 0, 0, 0], ["Mn", "4h", 0, 0.2655, 0.5], ["V", "4i", 0.379, 0, 0.9076], ["O", "4i", 0.0728, 0, 0.7168], ["O", "4i", 0.2641, 0, 0.8178], ["O", "4i", 0.4147, 0, 0.2436], ["O", "8j", 0.0845, 0.2677, 0.2211], ["H", "4i", 0.1392, 0, 0.7531]], "relaxed_in": "r²SCAN+U (U = 1.7 eV on Mn and 1 eV on V)", "starting_structure": "a measured one from the Crystallography Open Database"}, "values": {"filled_shells": {"K 3p": {"electrons_per_atom": 6.0, "centre_eV": -12.97, "lower_mark_eV": -13.1, "upper_mark_eV": -12.9}, "Mn 3d": {"electrons_per_atom": 5.1, "centre_eV": -2.54, "lower_mark_eV": -5.1, "upper_mark_eV": -0.4}, "V 3d": {"electrons_per_atom": 2.9, "centre_eV": -4.51, "lower_mark_eV": -5.5, "upper_mark_eV": -2.5}, "O 2p": {"electrons_per_atom": 5.0, "centre_eV": -3.73, "lower_mark_eV": -5.8, "upper_mark_eV": -1.8}, "H 1s": {"electrons_per_atom": 0.3, "centre_eV": -7.38, "lower_mark_eV": -7.9, "upper_mark_eV": -5.0}}, "shares_within_0.3_eV_of_the_valence_band_top_percent": {"Mn 3d": 52, "O 2p": 39, "V 3d": 5, "the rest": 4}, "shares_within_0.3_eV_of_the_conduction_band_bottom_percent": {"V 3d": 68, "O 2p": 23, "Mn 3d": 3, "the rest": 6}, "shares_of_the_highest_filled_state_percent": {"Mn 3d": 51, "O 2p": 41, "V 3d": 5, "the rest": 3}, "shares_of_the_lowest_empty_state_percent": {"V 3d": 69, "O 2p": 17, "Mn 3d": 6, "the rest": 8}}, "ground_state": {"method": "r²SCAN+U", "program": "our DFT code", "energy_above_hull_meV_per_atom": 0, "magnetic_order": "antiferromagnetic"}, "notes_on_the_results": {"notes": ["The highest energy at which K 3p holds most of the states is −12.79 eV, and the next band begins 4.85 eV above that."]}, "run_times": {"this_property": ["Our DFT code, r²SCAN+U single point with density of states (38 atoms, 60 k-points, 440-point k-mesh for the density of states, spin-polarised): 3.8 min on 16 vCPUs (AMD EPYC)."]}}